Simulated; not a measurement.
{"fragment": "CHCCH", "formula": "C3H2", "face": "Mo(111)", "about": "Part of a network of reactions for the thermal atomic layer deposition of Mo on itself. The slab was cut from the crystal at rev-vdW-DF2's lattice (a = 3.149 Å), and is 9.7 Å thick, with its lowest 50% of atoms held. In rev-vdW-DF2 its surface energy is 8% above that of the lowest face that was tried, (110). In rev-vdW-DF2's tests of this slab with Cl, CO and an adatom, a finer k-mesh than the energies' moved an energy of adsorption by up to 0.03 eV (1.5%), a wider cell (where the site was the same) by 0.010 eV (0.6%), and more held layers by 0.06 eV (3.7%), where the percentages are of those energies' mean size.", "method": "Plane-wave PAW DFT. rev-vdW-DF2 made the structures and vibrations, from starts that learned potentials proposed, and r²SCAN+rVV10, optB88-vdW and RPBE are single points on those structures. optB88-vdW is close kin to rev-vdW-DF2, so their agreement shows little, and RPBE has no dispersion, so it binds large fragments too weakly. A star marks what is adsorbed. Each fragment is alone in its cell on a clean face, where a film that grows is crowded and rough. Energies are electronic, with no zero-point energy unless they say so. The slab is Mo84, with its lowest 42 atoms held, in a cell of 1.20 nm² by 25 Å, with a dipole correction. Its k-mesh is 2×2 shifted for structures and 3×3 shifted for energies, which are extrapolated from a Gaussian smearing of 0.2 eV. Each energy had a search for lower electronic states. rev-vdW-DF2's also tested for a magnet, and the other methods have spin only where it found one. Free molecules and solids were relaxed in rev-vdW-DF2 too, in cells and meshes of their own, and each method has one cutoff for them and the slab. Atoms count as bonded within 1.22 times the sum of their covalent radii plus 0.1 Å, and hollows of different stacking aren't told apart. Wavenumbers are with the slab held still, so by the reduced mass the stretch of a bond to one of its atoms is too low, by up to about half where that atom is much the lighter.", "search": "The learned potential PET-MAD relaxed 112 starts, which were made by docking it at random sites. It then tried 64 changes to the lowest. Another learned potential relaxed 144 more starts. DFT relaxed 3 of the proposed structures.", "known_errors": ["Against 9 binding energies of H, O and small molecules on Ru, Rh and Ir, derived from measurements, the mean absolute error was 0.33 eV (29% of the mean size) in rev-vdW-DF2, 0.49 (43%) in r²SCAN+rVV10, 0.33 (29%) in optB88-vdW and 0.29 (25%) in RPBE. In rev-vdW-DF2, all of them were too strong. RPBE's error is mostly that of NH₃ and two alkanes, which it binds too weakly or not at all. In rev-vdW-DF2, 7 differences between them of over 0.2 eV (0.61 on average) were 25% off, and 100% had the right sign. So rev-vdW-DF2 missed our pass mark (0.2 eV and 25%, with differences under 50% off and 85% right in sign). Trends between faces are barely tested. No measured case had a halogen, a precursor or a large ligand, or was on Mo or a compound.", "A random 75 early fragments were searched again, about three times as hard and from another seed. In rev-vdW-DF2 that found a state over 0.1 eV lower (3% of a mean formation energy) in 6 of them, by at most 0.8 eV. The larger ones among them had had about 50 to 65 starts on PET-MAD, where later ones have 112."], "first_starts_that_became_something_else_on_PET-MAD": {"cyclo[CCHCH]*": 1, "CHCC* + H*": 1, "CHCHC*": 1}, "formation_energy_eV": {"reaction": "3 CH4(g) → CHCCH* + 5 H2(g)", "rev-vdW-DF2": 2.31, "r²SCAN+rVV10": 2.62, "optB88-vdW": 2.44, "RPBE": 3.41, "range": "1.10 eV, 41% of their mean size (0.31 eV without RPBE)", "signs": "agree"}, "in_rev-vdW-DF2": {"bonded": "C to 3 Mo (×2); C to 4 Mo", "bonds_to_the_slab_Å": {"C1–Mo(s)": [2.21, 2.27, 2.42], "C3–Mo(s)": [2.18, 2.19, 2.65, 2.66], "C4–Mo(s)": [2.21, 2.27, 2.42]}, "own_bonds_Å": {"C1–H2": 1.1, "C1–C3": 1.44, "C3–C4": 1.44, "C4–H5": 1.1}, "bader_charge_e": -1.68, "bader_charges_e": {"C1": -0.61, "H2": 0.02, "C3": -0.5, "C4": -0.61, "H5": 0.02}, "work_function_eV": {"clean": 4.27, "with_it": 4.15}, "d_band_centre_of_the_bonded_atoms_when_clean_eV": -0.16, "largest_move_of_a_slab_atom_Å": 0.24, "wavenumbers_cm-1": "190 283 297 384 477 519 578 720 733 905 985 1065 1215 2940 2945", "poses_and_their_eV_above_it_on_the_structures_mesh": [["C to 3 Mo (×2); C to 4 Mo", 0.0], ["C to 4 Mo (×2); C to 2 Mo", 0.17]], "structure_Å": "C1 0.00 0.00 1.14; H2 0.16 -0.23 2.21; C3 -0.10 1.36 0.67; C4 0.49 2.58 1.14; H5 0.72 2.73 2.21; Mo(s) 0.51 -1.16 -0.67; Mo(s) 1.96 0.96 0.10; Mo(s) -1.93 -0.47 0.04; Mo(s) -0.37 1.41 -1.50; Mo(s) -1.13 3.72 0.04; Mo(s) 1.39 3.47 -0.67"}, "run_times": ["a search for a fragment's poses with the learned potential PET-MAD (89 atoms): 432 s on 16 vCPUs (Intel Xeon).", "relaxations with a learned potential, and not DFT (89 atoms): 9 s on one shared H100.", "rev-vdW-DF2 relaxation of a slab, 4 runs (84 to 89 atoms): 71 to 189 s each on 16 vCPUs (AMD EPYC, Intel Xeon).", "rev-vdW-DF2 single point on a slab, with a search for lower electronic states, 3 runs (84 to 89 atoms): 55 to 929 s each on 16 vCPUs (AMD EPYC, Intel Xeon).", "r²SCAN+rVV10 single point on a slab, with a search for lower electronic states, 2 runs (84 to 89 atoms): 183 to 226 s each on 16 vCPUs (AMD EPYC).", "optB88-vdW single point on a slab, with a search for lower electronic states, 2 runs (84 to 89 atoms): 81 to 98 s each on 16 vCPUs (Intel Xeon).", "RPBE single point on a slab, with a search for lower electronic states, 2 runs (84 to 89 atoms): 168 to 179 s each on 16 vCPUs (Intel Xeon).", "rev-vdW-DF2 force constants of an adsorbate by finite differences in the DFT code (89 atoms): 739 s on 16 vCPUs (AMD EPYC)."]}